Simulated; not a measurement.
{"film": "amorphous InGaZnO₄", "defect": "one added H", "method": "Plane-wave PAW DFT in VASP 6.6.1, with the potentials In_d, Ga_d_GW, Zn, O and H, at 450 eV, in a periodic amorphous cell of about 72 metal atoms, made self-consistent at the one k-point (¼, ¼, ¼). Each run begins with a rough one in PBEsol, which in a charged cell gives a BRMIX warning, as it starts from neutral atoms. Every run is a single point at a structure that r²SCAN relaxed in our DFT code, in a cell that a learned potential had quenched. A defect's structure is a minimum from a search about one site. It needn't be the lowest there, nor its charge the stable one. The cell has one defect for about 100 O, and a uniform background cancels any charge. Its O are matched to the perfect film's by the least movement, which also names any vacant site, and a distance from the defect is from the nearest of that site and its H. r²SCAN and LAK are meta-GGAs, and HSE06 is a screened hybrid. A shift is a core electron's binding energy, as XPS sees it, less its element's mean in the perfect cell. An initial-state shift has no hole, and is that of the depth of r²SCAN's 1s level, for the metals too. A shift with the hole comes from the cost in total energy of taking an electron from one atom's O 1s, In 3d, Ga 2p or Zn 2p shell and out of the cell, while the valence electrons relax, without spin, and the atoms and the other core electrons are held. That cost less the 1s level's depth is set against its mean over eight O, or two atoms of that metal, drawn at random from the perfect cell, and the difference is added to the initial-state shift. A defect's cell is aligned with the perfect one on the levels of the half of the atoms that lie furthest from the defect. The atoms described are any hydroxyl's O, the nearest metal to any H on metal and, where electrons are trapped, the nearby metal or pair of metals whose spheres gain most s electrons in r²SCAN. Beside an H, those must also match the metals that hold the electrons in our DFT code. If that leaves no O or no metal, the most changed one is added, which is that within 4 Å whose 1s level the defect moves most, up or down. In, Ga and Zn count as bonded to O within 2.65, 2.35 and 2.5 Å, and to H within 2.45, 2.2 and 2.25, and H to O within 1.3.", "film's_making": "The film is modelled by 8 cubic, periodic and stoichiometric cells of 168 atoms, with no surface and no hydrogen of their own. A learned potential cooled each from a melt, at 10 K/ps from 1,900 to 700 K, at no pressure. r²SCAN relaxed the cells to zero pressure, though a cube keeps a shear stress of about 1 GPa, and aged them: it put a vacancy (neutral, and +2) or a proton at each O, or a hydride beside each metal atom, relaxed, undid that and relaxed again, and kept any form that was over 0.04 eV lower with no O–O or metal–metal bond. A wider search can still find lower ones. A sputtered or ALD film isn't made so, and its structure may differ.", "known_errors": "An initial-state shift can have the wrong sign beside a defect: in our first 450 or so defects, r²SCAN's hole added 0.4 to 1.0 eV at a hydroxyl, and took 0.3 to 1.0 eV from a metal with trapped electrons, 0.2 ± 0.1 from a hydride's metal and 0.1 ± 0.2 from an O beside a vacancy. Beside a charged defect that was alone, with no free carriers, the shifts would be roughly 0.2 eV higher for each positive charge and lower for each negative one, which can be 100% of them, and that isn't added. The few drawn atoms leave the zero of the shifts with a hole unsure by about 0.04 eV, or 8% of a shift of 0.5 eV. In five defects' cells, a cutoff of 600 eV or four k-points moved r²SCAN's shifts by at most 0.01 eV, or 2% of their mean size. Between gases, such shifts were within about 5% of those of PySCF with all electrons, though each metal had only two or three gases. No larger cell was tried, and no second code has repeated a film.", "lab_check": "Against hydroxyls' measured O 1s shifts in eight crystalline hydroxides and oxyhydroxides, r²SCAN's were 14% (0.16 eV) off on average, mostly too small, which passes our bar of 25%. LAK's and HSE06's were 12% off. In amorphous InGaZnO₄, ZnGa₂O₄ and ZnAl₂O₄, seven separations of O 1s from a metal's line, less the same in that metal's own oxide, were 92% (0.23 eV) off in r²SCAN, which misses that bar, though the sources themselves scatter by 0.1 to 0.3 eV. The shifts of metal–metal bonds in GaSe and InSe had the right sign and were 33% too small, but are too few for a test. No shift at a vacancy or a hydride was checked.", "series": "XPS shifts: added H atoms in amorphous InGaZnO₄", "cell": {"name": "cell 2, site 132", "atoms_with_no_defect": "In24 Ga24 Zn24 O96", "side_Å": 12.93, "film's_density_g/cm³": 5.84}, "charge": "+1", "hydrogen_is": "a hydroxyl", "atoms_within_4_Å_of_the_defect_or_described_below,_by_their_numbers_in_this_cell,_xyz_in_Å": "H 168: 0.00 0.00 0.00; O 101: -0.49 0.63 0.59; O 122: 0.98 -1.33 -0.56; In 4: -2.42 -0.21 0.67; Ga 39: 2.52 -0.50 0.13; Ga 25: -0.83 2.54 -0.19; Zn 58: 0.80 1.32 2.27; O 79: 2.21 0.00 1.87; O 82: -2.01 1.61 -1.40; In 21: 0.18 -2.99 0.53; O 93: -1.79 -2.39 0.73; O 92: 2.98 0.91 -0.87; O 132: -0.07 2.94 1.54; O 120: -2.99 -1.03 -1.31; In 10: 0.94 -2.05 -2.59; O 114: 0.49 3.33 -1.21; O 161: -0.85 -1.19 -3.46; In 15: -2.24 0.34 -3.01; O 129: -0.70 -3.45 -1.59; O 107: -2.89 -0.83 2.57; Ga 24: -2.57 -2.85 -0.99", "atoms": [{"line": "O 1s of atom 101", "is": "a hydroxyl's O", "neighbours_(and_how_many_O_each_metal_has)": "Ga at 2.09 Å (5 O), In at 2.11 Å (5 O), Zn at 2.23 Å (5 O); H at 0.991 Å", "from_the_defect_Å": 0.99, "in_the_perfect_film": "Ga at 1.91 Å (5 O), Zn at 1.99 Å (4 O), In at 2.01 Å (5 O)", "moved_from_there_Å": 0.15, "initial-state_shift_in_r²SCAN_eV": 0.9, "of_which_the_change_from_the_perfect_film_eV": 1.56, "shift_with_the_hole_eV": {"r²SCAN": 1.57, "LAK": 1.69, "HSE06": 1.6}}, {"line": "Ga 2p of atom 25", "is": "the most changed metal within 4 Å", "neighbours": "O at 1.85, 1.93, 1.93, 1.96 and 2.09 Å; nearest metal Zn at 3.04 Å", "from_the_defect_Å": 2.68, "in_the_perfect_film": "O at 1.87, 1.91, 1.97, 1.98 and 1.99 Å; nearest metal Zn at 2.99 Å", "moved_from_there_Å": 0.07, "initial-state_shift_in_r²SCAN_eV": -0.09, "of_which_the_change_from_the_perfect_film_eV": 0.59, "shift_with_the_hole_eV": {"r²SCAN": -0.13, "LAK": -0.1, "HSE06": -0.13}}], "other_atoms_within_4_Å": {"columns": "the atom (and its neighbours), its distance from the defect in Å, its initial-state shift in r²SCAN, and the change in that from the perfect film, in eV", "rows": ["O 122 (In2Ga) 1.74 0.45 0.37", "In 4 (5 O) 2.52 0.31 0.48", "Ga 39 (4 O) 2.57 -0.18 0.13", "Zn 58 (5 O, was 4 O) 2.75 -0.24 0.29", "O 79 (InGaZn2) 2.89 -0.10 0.07", "O 82 (InGaZn) 2.93 -0.39 0.40", "In 21 (5 O) 3.04 0.18 0.16", "O 93 (In2GaZn) 3.07 0.39 0.08", "O 92 (GaZn2) 3.24 -0.10 0.08", "O 132 (Ga2Zn) 3.32 -0.39 0.42", "O 120 (In2Ga2) 3.43 0.66 0.09", "In 10 (6 O) 3.44 -0.09 0.09", "O 114 (GaZn2) 3.58 -0.12 0.26", "O 161 (In3Zn) 3.75 0.11 0.03", "In 15 (5 O) 3.77 0.15 0.21", "O 129 (In3Ga2) 3.87 0.51 0.06", "O 107 (InGaZn) 3.96 -0.32 0.10", "Ga 24 (5 O) 3.96 0.44 0.03"]}, "initial-state_shifts_in_r²SCAN_of_the_cell's_95_O_other_than_a_hydroxyl's": {"mean_change_from_the_perfect_film_of_the_11_within_4_Å_eV": 0.18, "greatest_eV": {"here": 0.78, "at_the_same_sites_in_the_perfect_film": 0.64}, "number_over_+0.8_eV": {"here": 0, "at_the_same_sites_in_the_perfect_film": 0}}, "rough_addition_to_the_shifts_beside_the_defect_if_it_were_alone,_with_no_background_or_free_carriers,_as_a_point_charge_in_the_film's_calculated_static_permittivity_eV": 0.2, "mean_seconds_for_one_hole_on_16_vCPUs,_with_the_last_two_starting_from_r²SCAN's_orbitals": {"the start in PBEsol": 254, "r²SCAN": 410, "LAK": 422, "HSE06": 2348}, "run_times": ["r²SCAN ground state, with core levels and field gradients, in VASP, 2 runs (168 to 169 atoms): 867 to 1,333 s each on 16 vCPUs (AMD EPYC, Intel Xeon).", "single points with a core hole in r²SCAN, then LAK, then HSE06, in VASP, 2 runs (169 atoms): 2,750 to 4,125 s each on 16 vCPUs (Intel Xeon).", "LAK ground state, with core levels and field gradients, in VASP (169 atoms): 666 s on 16 vCPUs (Intel Xeon).", "HSE06 ground state, with core levels and field gradients, in VASP (169 atoms): 3,222 s on 16 vCPUs (Intel Xeon)."]}